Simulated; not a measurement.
{"formula": "K2Al2H2O3", "space_group": "C2/m", "property": "relaxed structure and formation energy", "method": {"name": "r²SCAN", "program": "dft", "known_error": "On oxides and halides in our tests, it missed measured formation enthalpies by 0.07 eV per atom and volumes by 1% on average. Its competing phases and elements may have used any of our builds. Put on one zero, their energies agreed within 0.13 meV per atom in nine of ten, but about one magnetic run in fifty ended in another state."}, "notes": ["A learned potential took the relaxation's first steps, and DFT finished it. No distortion of lower symmetry was looked for, except any that an order of spins or orbitals brings, so the crystal may be unstable against one.", "The hull is built from a list of measured and predicted phases of these elements, in the same method. Most of those were relaxed by a learned potential and then loosely by DFT, which in a few left the potential's cell as it was.", "The formation energy leaves out zero-point energy, which matters with so much hydrogen.", "A label such as K1 counts that element's sites, in the structure's order.", "The formation energy is relative to bcc K, fcc Al, O₂ molecules and H₂ molecules.", "Our list of phases has no other structure of this formula, so none was compared.", "The gap in r²SCAN is typically 20 to 30% too narrow, by our tests."], "values": {"formation_energy_eV_per_atom": -1.988, "energy_above_hull_meV_per_atom": 0, "cohesive_energy_eV_per_atom": 4.44, "band_gap_eV": 5.43, "gap_is_direct": false, "least_direct_gap_eV": 5.59, "density_g_per_cm3": 2.19, "volume_Å3_per_atom": 15.33, "magnetic_order": "none", "dimensions_of_bonding": 3, "is_polar": false, "nearest_neighbours_Å": {"Al–H": 1.65, "Al–O": 1.74, "K–O": 2.68, "K–H": 2.71}, "neighbours": {"K1": "4 H (2 at 2.71 and 2 at 3.15 Å) and 5 O (2 at 2.76, 2 at 2.96 and 1 at 3.00 Å)", "K2": "7 O at 2.68 to 3.38 Å, 4 H (2 at 2.94 and 2 at 3.17 Å) and 2 Al at 3.30 Å", "Al": "1 H at 1.65 Å and 3 O at 1.74 Å [AlHO₃ tetrahedron, angles 106 to 113°]", "O1": "2 Al at 1.74 Å (180° apart) and 4 K (2 at 2.96 and 2 at 2.99 Å)", "O2": "2 Al at 1.74 Å (152° apart) and 4 K (2 at 2.76 and 2 at 3.30 Å)", "O3": "2 Al at 1.74 Å (144° apart) and 3 K (1 at 2.68, 1 at 3.00 and 1 at 3.12 Å)", "H": "1 Al at 1.65 Å and 4 K at 2.71 to 3.17 Å"}, "shortest_distances_of_other_pairs_Å": {"Al–Al": 3.32, "K–K": 3.87}, "lowest_mixture_of_other_formulas": [{"formula": "KAlO2", "space_group": "Pbca", "share_of_atoms": 0.516, "formation_energy_eV_per_atom": -2.811, "structure_is_from": "the Materials Project"}, {"formula": "K2AlH5", "space_group": "P4/mmm", "share_of_atoms": 0.356, "formation_energy_eV_per_atom": -0.317, "structure_is_by_analogy": true}, {"formula": "KAl11O17", "space_group": "P6_3/mmc", "share_of_atoms": 0.129, "formation_energy_eV_per_atom": -3.251, "structure_is_from": "the Materials Project"}], "energy_above_that_mixture_meV_per_atom": -8}, "structure": {"cell": {"a": 11.254, "b": 8.117, "c": 6.041, "beta": 91.21}, "sites": [["K", "4i", 0.1077, 0, 0.755], ["K", "4i", 0.3519, 0, 0.3138], ["Al", "8j", 0.126, 0.2955, 0.1558], ["O", "4e", 0.25, 0.25, 0], ["O", "4g", 0, 0.2429, 0], ["O", "4i", 0.3741, 0, 0.756], ["H", "8j", 0.1295, 0.182, 0.3827]], "relaxed_in": "r²SCAN", "before_relaxation": {"source": "a guess, made by putting other elements into another crystal's structure, and relaxing or resizing it with learned potentials", "space_group": "C2/m", "cell": {"a": 11.253, "b": 8.138, "c": 6.046, "beta": 91.37}, "sites": [["K", "4i", 0.1069, 0, 0.7559], ["K", "4i", 0.3523, 0, 0.3116], ["Al", "8j", 0.1265, 0.296, 0.1569], ["O", "4e", 0.25, 0.25, 0], ["O", "4g", 0, 0.2456, 0], ["O", "4i", 0.3715, 0, 0.7527], ["H", "8j", 0.1287, 0.1818, 0.383]]}}, "notes_on_the_results": {"notes": ["Through its 3 O and 1 H, Al shares corners with 3 Al (Al–O–Al 144 to 180°). That count leaves out K.", "The relaxed crystal is itself among the listed phases, one built by analogy with a form of K₂Al₂O₃F₂.", "No moments survive from a start with parallel spins.", "The band gap is indirect, from the zone-boundary point k = (1, 0, 0) to the zone-boundary point k = (1, 0, −0.5). The least direct gap lies at a point near k = (0.96, 0, 0.17). Here k is in the reciprocal axes of the conventional cell."]}, "run_times": {"relaxation_and_ground_state": ["The learned potential PET-MAD, first guess at the structure, which DFT may not use (18 atoms): 9 s on 4 vCPUs (Intel Xeon).", "r²SCAN single point (18 atoms, 32 k-points, spin-polarised): 15 s on 4 vCPUs (Intel Xeon).", "r²SCAN single point (18 atoms, 144 k-points): 7 s on 16 vCPUs (Intel Xeon).", "r²SCAN relaxation (18 atoms, 32 k-points, 5 steps): 13 s on 16 vCPUs (Intel Xeon).", "r²SCAN single point with band energies (18 atoms, 32 k-points, bands at 75 k-points): 9 s on 16 vCPUs (Intel Xeon).", "r²SCAN single point with band energies, 2 runs (18 atoms, 32 k-points): 19 s (bands at 15 k-points) and 22 s (bands at 20 k-points) on 4 vCPUs (Intel Xeon).", "Together these used 12 vCPU-minutes."]}}